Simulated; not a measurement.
{"formula": "Pb2TeSe", "space_group": "R-3m", "property": "refractive index and optical absorption", "method": {"name": "r²SCAN with spin–orbit coupling, by independent particles, with the shift that would give HSE06's gap without the coupling, and without excitons, local fields or phonons", "program": "dft"}, "notes": ["Optical spectrum by independent particles, in the DFT code with r²SCAN and spin–orbit coupling, on the structure that r²SCAN+rVV10 relaxed, without excitons, local fields or phonons. Each transition is smeared by 0.1 eV, which limits how well an onset is placed.", "The remaining notes are on the crystal's structure and ground state.", "The ground state's two gaps alone don't show whether spin–orbit coupling has inverted the bands.", "Without spin–orbit coupling, the gap in r²SCAN+rVV10 of a compound of Pb, Bi or Po can be far wider than the real one, as it is in PbTe and Bi₂Te₃.", "With spin–orbit coupling a gap in r²SCAN+rVV10 is usually too narrow, unless the bands are inverted, so it needn't be nearer the real one than the gap without."], "caution": "Some of these results are doubtful; see the notes after them.", "structure": {"cell": {"a": 4.467, "c": 21.837}, "sites": [["Pb", "6c", 0, 0, 0.2445], ["Te", "3a", 0, 0, 0], ["Se", "3b", 0, 0, 0.5]], "relaxed_in": "r²SCAN+rVV10", "starting_structure": "a calculated one from the Materials Project"}, "values": {"refractive_index_at_589_nm": null, "onset_of_direct_absorption_at_1_per_μm_eV": null}, "ground_state": {"method": "r²SCAN+rVV10", "program": "dft", "energy_above_hull_meV_per_atom": 8, "magnetic_order": "none"}, "notes_on_the_results": {"notes": ["Since the unshifted direct gap with the coupling is so narrow, none of the figures in these notes is given as a value.", "Every transition is moved up by 0.11 eV, which without the coupling would make the least direct gap 0.94 eV, as in HSE06. The coupling narrows r²SCAN's least direct gap by 0.71 eV, to 0.12 eV, which the shift makes 0.23 eV. It narrows r²SCAN's band gap by 0.72 eV, and the same change turns the 0.94 eV in HSE06 into 0.22 eV.", "Averaged over polarisations, absorption reaches 1 per μm (10⁴ cm⁻¹) at 0.23 eV, which is 0.01 eV above the band gap of 0.22 eV, and 10 per μm at 0.97 eV. At 589 nm (2.10 eV) it is 73 per μm.", "All polarisations reach 1 per μm together, at 0.23 eV.", "Up to 7 eV, the mean ε₂, smoothed by 0.1 eV, has a peak of 43 at 2.2 eV.", "With the ions held, the mean permittivity is 35.26 in the static limit, for a long-wave index of 5.94 and a birefringence of 0.102. At 589 nm the mean refractive index is 5.80 (5.72 across c and 5.94 along c), with a birefringence of 0.217. That photon's energy lies above the direct gap, so the index there is the real part of a complex one, and can change fast with the wavelength. The mean index doesn't rise from 656 nm to 486, where it is 6.01 and 3.85, so it has no Abbe number.", "Sunlight (AM1.5G) offers 69.0 mA/cm² above the band gap of 0.22 eV, of which a film 500 nm thick on a mirror, with no reflection at its front, absorbs 68.3. With only the radiative loss of a perfect absorber with that gap, the film's efficiency would be 2.0%.", "Without the coupling, by the same functional and shift, absorption would reach 1 per μm at 1.24 eV, which is 0.30 eV above its band gap of 0.94 eV; the spread between polarisations would be 0.12 eV; at 589 nm the absorption would be 35 per μm and the index 6.86; the film's efficiency would be 25.1%.", "With the coupling the unshifted direct gap is under 0.15 eV. In this sum one k-point at so narrow a gap stands for its whole cell of the mesh, or is missed, so the absorption near the edge and the permittivity can be out several times over."], "on_the_method": {"known_error": "Our tests don't cover a spectrum that fails its checks."}}, "run_times": {"this_property": ["r²SCAN single point, 2 runs (4 atoms): 9 s (338 k-points) and 12 s (108 k-points) on 4 vCPUs.", "r²SCAN single point with band energies, 2 runs (4 atoms, 196 k-points): 5 s (bands at 8 k-points) and 7 s (bands at 98 k-points) on 4 vCPUs (AMD EPYC 9R45).", "HSE06 single point with band energies (4 atoms, 108 k-points, bands at 1 k-point): 23 s on 16 vCPUs (Intel Xeon).", "r²SCAN+SOC single point with band energies (4 atoms, 108 k-points, with a search for the band edges over many further k-points): 12 s on 4 vCPUs (Intel Xeon 6975P-C).", "r²SCAN+SOC ground state and band symmetries (4 atoms, 6×6×6 k-mesh): 13 s on 16 vCPUs (AMD EPYC).", "r²SCAN+SOC single point with independent-particle optics (4 atoms, 256 k-points, 16,384-point k-mesh for the optics, 106 bands): 6.9 min on 16 vCPUs (Intel Xeon).", "r²SCAN single point with independent-particle optics (4 atoms, 256 k-points, 16,384-point k-mesh for the optics, 53 bands): 26 s on 16 vCPUs (AMD EPYC).", "r²SCAN single point with independent-particle optics (4 atoms, 256 k-points, 53 bands, k·p interpolation between the k-points): 11 s on 4 vCPUs (AMD EPYC).", "Together these used 2.2 vCPU-hours."]}}